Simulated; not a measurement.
{"formula": "Ti3FeRh2", "space_group": "Cmmm", "property": "magnetic ground state among collinear orders", "method": {"name": "r²SCAN", "program": "dft", "known_error": "On metals of V to Ni other than oxides and halides in our tests, it told rightly whether a magnet has a net moment or is an antiferromagnet in 82 of 96, made strong magnets' net moments 14% too large on average, and gave moments to 13 of 22 that have no magnetic order. Its competing phases and elements may have used any of our builds. Put on one zero, their energies agreed within 0.13 meV per atom in nine of ten, but about one magnetic run in fifty ended in another state."}, "notes": ["The moments are spins alone, and a site's is that within a sphere whose radius is about 0.4 of its atom's shortest bond.", "A label such as Ti1 counts that element's sites, in the structure's order.", "The polarisation is averaged over about 0.1 eV.", "Moments that are too large can reverse the polarisation's sign, as they do in iron.", "r²SCAN puts the magnetic metals Cr, Fe and Co too low in energy beside many of their compounds, so one that has been made can seem unstable, most of all where that element is among its competing phases.", "In our tests r²SCAN made most magnetic metals' net moments too large, a few by over half. A weak moment can be several times too large, and even a large one may not be real."], "caution": "Some of these results are doubtful; see the notes after them.", "values": {"magnetic_order": "ferromagnetic", "kind_of_order_is_decided_in_this_method": true, "net_moment_μB_per_formula_unit": 1.16, "magnetisation_T": 0.16, "site_moments_μB": {"Ti1": -0.34, "Ti2": -0.21, "Fe": 1.9, "Rh": 0.21}, "spin_polarisation_at_fermi_level_percent": 30, "list_of_orders": [{"order": "parallel spins", "energy_meV_per_magnetic_atom": 0}, {"order": "spins opposed in none of the Fe–Fe pairs at 3.06 Å, none at 4.33 Å and half at 6.83 Å", "energy_meV_per_magnetic_atom": 2.8}, {"order": "spins opposed in none of the Fe–Fe pairs at 3.06 Å, none at 4.33 Å and all at 6.83 Å", "energy_meV_per_magnetic_atom": 19.3}, {"order": "spins opposed in none of the Fe–Fe pairs at 3.06 Å, all at 4.33 Å and half at 6.83 Å", "energy_meV_per_magnetic_atom": 31}, {"order": "spins opposed in all of the Fe–Fe pairs at 3.06 Å, none at 4.33 Å and none at 6.83 Å", "energy_meV_per_magnetic_atom": 98}]}, "structure": {"cell": {"a": 4.333, "b": 12.981, "c": 3.054}, "sites": [["Ti", "2a", 0, 0, 0], ["Ti", "4i", 0, 0.3408, 0], ["Fe", "2c", 0.5, 0, 0.5], ["Rh", "4j", 0, 0.1687, 0.5]], "relaxed_in": "r²SCAN", "starting_structure": "a calculated one, made by putting other elements into a structure from the Materials Project or the Crystallography Open Database and relaxing it with the learned potential PET-OMat"}, "ground_state": {"method": "r²SCAN", "program": "dft", "energy_above_hull_meV_per_atom": 17}, "notes_on_the_results": {"notes": ["By their coarse meshes of k-points, the list's energies can be several meV off.", "The opposed moments on Ti are too small to count in the order's name, and over 0.5 μB they would make it ferrimagnetic.", "This is the lowest state found from 15 collinear starts. The list's distances and energies, per Fe, are from rougher runs with fewer k-points, on the structure relaxed from parallel spins. With the two compared states relaxed and with the full k-points, the best other state lies 4.9 meV per Fe higher. The best other state turns over less often than the simplest orders do, as with two layers up and two down, or unevenly, as with one spin in four. Against parallel spins, the lowest of the simplest lies at +23 meV per Fe with the full k-points. The list leaves out further states, from +55 up."]}}